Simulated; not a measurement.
{"formula": "K5AuP2", "space_group": "P6_3/mmc", "property": "point defect", "of": {"defect": "K vacancy", "site": ["K", "4f", "1/3", "2/3", 0.049]}, "method": {"name": "HSE06 supercell at one k-point, with the atoms held where r²SCAN+rVV10 left them after a search in PBEsol, and corrected for its size", "program": "VASP 6.6.1, with our DFT code for the band gap and the permittivities, and pydefect 0.10.1 for the correction"}, "notes": ["Charges from +1 to −1 were calculated, in a supercell of 48 atoms whose images lie 9.7 Å apart. There, at one mean-value k-point, away from Γ, VASP relaxed nine defect structures with PBEsol, and then, with r²SCAN+rVV10, the best at each charge that the defect held. A relaxation stops, often at its first step in the second functional, once it is predicted to gain under 4 meV more in the first or 8 meV in the second, and that gain is counted. One that runs out of steps may have up to 50 meV left. The size correction (after Kumagai and Oba) uses a static permittivity of 7.5 to 19.8 by axis. Of three sites it is on the one that is lowest at a charge of −1, by 0.26 and 0.35 eV in PBEsol. Its other charges were started only there, and on another site its levels may differ.", "VASP then ran HSE06 on three of the defect's structures and on the perfect cell, with the atoms held. Those are the states that were stable in r²SCAN or might become so, and the hybrid hasn't tested any other charge. The valence-band top is the perfect cell's highest level, moved by r²SCAN's step from its k-point to the true top, and the gap of 1.2 eV is HSE06's by our DFT code. These values leave out spin–orbit coupling, which hardly changes the ground state's gap."], "caution": "Some of these results are doubtful; see the notes after them.", "values": {"stable_charges": null, "transition_levels": null}, "structure": {"cell": {"a": 5.597, "c": 18.645}, "sites": [["K", "2c", "1/3", "2/3", 0.25], ["K", "4e", 0, 0, 0.1466], ["K", "4f", "1/3", "2/3", 0.049], ["Au", "2d", "1/3", "2/3", 0.75], ["P", "4f", "1/3", "2/3", 0.6221]], "relaxed_in": "r²SCAN+rVV10", "starting_structure": "a measured one from the Crystallography Open Database"}, "ground_state": {"method": "r²SCAN+rVV10", "program": "our DFT code", "energy_above_hull_meV_per_atom": 0, "magnetic_order": "none"}, "notes_on_the_results": {"notes": ["Its levels in HSE06 aren't settled, since not every run finished soundly.", "Counting from the valence-band top, the study from r²SCAN+rVV10's energies, in the same gap, has (0/−1) not settled.", "These further numbers aren't settled. By HSE06's own states, at 0 and −1, (0/−1) lies 0.28 eV above the valence-band top. The energy of a hole in a wide orbital depends on the cell. At its one k-point, the perfect crystal's highest filled level lies 0.08 eV below the valence-band top, and the hole gains up to 0.09 eV by exchange with itself.", "The remaining notes are on the crystal's structure and ground state.", "At its size, the gap in r²SCAN+rVV10 is typically 20 to 40% too narrow, by our tests, and can be under half the real one."], "on_the_method": {"known_error": "This sort of defect wasn't checked systematically, but donors' levels deeper than 0.1 eV were 0.3 eV from measured ones on average, and anion vacancies' 0.5 eV."}}, "run_times": {"this_property": ["Our DFT code, r²SCAN single point, 2 runs (16 atoms): 14 s (32 k-points) and 22 s (98 k-points) on 4 vCPUs (AMD EPYC).", "Our DFT code, r²SCAN single point with band energies (16 atoms, 72 k-points, bands at 47 k-points): 10 s on 16 vCPUs (AMD EPYC).", "Our DFT code, r²SCAN single point with band energies (16 atoms, 72 k-points, bands at 8 k-points): 22 s on 4 vCPUs (AMD EPYC).", "Our DFT code, HSE06 single point with band energies (16 atoms, 50 k-points, bands at 1 k-point): 73 s on 32 vCPUs (AMD EPYC).", "Our DFT code, r²SCAN single point with band energies (16 atoms, 54 k-points, bands at 4 k-points): 12 s on 4 vCPUs (AMD EPYC).", "Our DFT code, r²SCAN DFPT Γ-point phonons, permittivity and Born charges with their ground state (16 atoms, 72 k-points, further k-points of its own for the field's response): 91 s on 16 vCPUs (AMD EPYC).", "Our DFT code, r²SCAN DFPT Γ-point phonons with their ground state (16 atoms, 243 k-points): 1.7 min on 16 vCPUs (AMD EPYC).", "pydefect, finite-size charge corrections, 19 runs: 2 to 4 s each on 4 vCPUs (AMD EPYC), summing to 53 s.", "Its runs, timed or not, include those on the perfect crystal, and the semilocal search for the defect's structures."]}}